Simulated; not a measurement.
{"formula": "Ba3Tc2O7", "space_group": "I4/mmm", "property": "relaxed structure and formation energy", "method": {"name": "r²SCAN", "program": "dft", "known_error": "On oxides and halides in our tests, it missed measured formation enthalpies by 0.07 eV per atom and volumes by 1% on average. Its competing phases and elements may have used any of our builds. Put on one zero, their energies agreed within 0.13 meV per atom in nine of ten, but about one magnetic run in fifty ended in another state."}, "notes": ["A learned potential took the relaxation's first steps, and DFT finished it. No distortion of lower symmetry was looked for, except any that an order of spins or orbitals brings, so the crystal may be unstable against one.", "The hull is built from a list of measured and predicted phases of these elements, in the same method. Most of those were relaxed by a learned potential and then loosely by DFT, which in a few left the potential's cell as it was.", "In our tests the cohesive energies of 22 transition metals missed by 0.4 eV per atom on average, and a compound carries its elements' errors in proportion.", "The density takes Tc's mass number as 98.", "A label such as Ba1 counts that element's sites, in the structure's order.", "The formation energy is relative to bcc Ba, hcp Tc and O₂ molecules.", "Our list of phases has no other structure of this formula, so none was compared.", "Technetium has no stable isotope, so this crystal is radioactive.", "Its gap is called direct or indirect in the zone of the magnetic cell, which is twice as large as the crystal's primitive cell and folds its bands.", "r²SCAN can choose the wrong magnetic order, or give one to a crystal that really has none."], "caution": "Some of these results are doubtful; see the notes after them.", "structure": {"cell": {"a": 4.03, "c": 21.485}, "sites": [["Ba", "2a", 0, 0, 0], ["Ba", "4e", 0, 0, 0.1844], ["Tc", "4e", 0, 0, 0.4046], ["O", "2b", 0, 0, 0.5], ["O", "4e", 0, 0, 0.3106], ["O", "8g", 0, 0.5, 0.0954]], "relaxed_in": "r²SCAN", "before_relaxation": {"source": "a calculated one from the Alexandria database", "space_group": "I4/mmm", "cell": {"a": 4.057, "c": 21.726}, "sites": [["Ba", "2a", 0, 0, 0], ["Ba", "4e", 0, 0, 0.1844], ["Tc", "4e", 0, 0, 0.4054], ["O", "2b", 0, 0, 0.5], ["O", "4e", 0, 0, 0.3105], ["O", "8g", 0, 0.5, 0.0949]]}}, "values": {"formation_energy_eV_per_atom": -2.512, "energy_above_hull_meV_per_atom": 0, "cohesive_energy_eV_per_atom": 5.72, "band_gap_eV": 1.57, "gap_is_direct": false, "least_direct_gap_eV": 1.59, "density_g_per_cm3": 6.85, "volume_Å3_per_atom": 14.54, "magnetic_order": "antiferromagnetic", "kind_of_order_is_decided_in_this_method": true, "net_moment_μB_per_formula_unit": 0.0, "dimensions_of_bonding": 3, "is_polar": false, "nearest_neighbours_Å": {"Tc–O": 2.02, "Ba–O": 2.71}, "neighbours": {"Ba1": "12 O (4 at 2.85 and 8 at 2.87 Å) [BaO₁₂ cuboctahedron]", "Ba2": "9 O (1 at 2.71, 4 at 2.78 and 4 at 2.85 Å)", "Tc": "6 O (5 at 2.02 and 1 at 2.05 Å) [TcO₆ octahedron]", "O1": "2 Tc at 2.05 Å (180° apart) and 4 Ba at 2.85 Å", "O2": "1 Tc at 2.02 Å and 5 Ba (1 at 2.71 and 4 at 2.85 Å)", "O3": "2 Tc at 2.02 Å (180° apart) and 4 Ba (2 at 2.78 and 2 at 2.87 Å)"}, "shortest_distances_of_other_pairs_Å": {"Ba–Tc": 3.43, "Ba–Ba": 3.96}, "lowest_mixture_of_other_formulas": [{"formula": "Ba2TcO4", "space_group": "I4/mmm", "share_of_atoms": 0.583, "formation_energy_eV_per_atom": -2.573, "structure_is_by_analogy": true}, {"formula": "BaTcO3", "space_group": "P6_3/mmc", "share_of_atoms": 0.417, "formation_energy_eV_per_atom": -2.416, "structure_is_from": "the Materials Project"}], "energy_above_that_mixture_meV_per_atom": -5}, "notes_on_the_results": {"notes": ["Through its 12 O, Ba1 shares faces with 6 Ba and 8 Tc, and corners with 12 Ba. Through its 9 O, Ba2 shares faces with 5 Ba and 4 Tc, edges with 4 Ba, and corners with 8 Ba and 1 Tc. Through its 6 O, Tc shares faces with 8 Ba, and corners with 1 Ba and 5 Tc (Tc–O–Tc 180°).", "The relaxed crystal is itself among the listed phases, one from Alexandria.", "Without a U, the gap in r²SCAN of a compound with moments on an open d shell can be several times too narrow."]}, "run_times": {"relaxation_and_ground_state": ["The learned potential PET-MAD, first guess at the structure, which DFT may not use (12 atoms): 12 s on 4 vCPUs (AMD EPYC).", "r²SCAN single point, 7 runs: from 8 s (12 atoms, 144 k-points, light settings) to 27 s (12 atoms, 200 k-points, spin-polarised, light settings) on 4 vCPUs (Intel Xeon), summing to 1.9 min.", "r²SCAN single point, 6 runs (spin-polarised): from 9 s (24 atoms, 72 k-points, light settings) to 22 s (24 atoms, 128 k-points) on 16 vCPUs, summing to 73 s.", "r²SCAN relaxation, 2 runs (spin-polarised, 6 steps): 9 s (24 atoms, 32 k-points) and 11 s (12 atoms, 256 k-points) on 16 vCPUs (AMD EPYC).", "r²SCAN single point with band energies, 2 runs (24 atoms, 128 k-points, spin-polarised): 23 s (bands at 21 k-points) and 28 s (bands at 49 k-points) on 16 vCPUs (AMD EPYC).", "Together these used 47 vCPU-minutes."]}}